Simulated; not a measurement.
{"formula": "ZnVSF5", "space_group": "P-1", "property": "magnetic ground state among collinear orders", "method": {"name": "r²SCAN", "program": "dft", "known_error": "On oxides and halides that come out as metals without a U in our tests, it told rightly whether a magnet has a net moment or is an antiferromagnet in 25 of 44, and gave moments to 32 of 38 that have no magnetic order. Its competing phases and elements may have used any of our builds. Put on one zero, their energies agreed within 0.13 meV per atom in nine of ten, but about one magnetic run in fifty ended in another state."}, "notes": ["The moments are spins alone, and a site's is that within a sphere whose radius is about 0.4 of its atom's shortest bond.", "A label such as V1 counts that element's sites, in the structure's order.", "Plain r²SCAN's moments in the antiferromagnetic metals that we tested were about right where the measured ones are large, but 1 to 2 μB too high where those are about 2 μB or less. Plain r²SCAN also gives moments, small or large, to many metals that have no magnetic order.", "Without a U, r²SCAN can turn an insulating oxide or halide with moments into a metal."], "caution": "Some of these results are doubtful; see the notes after them.", "structure": {"cell": {"a": 6.185, "b": 6.205, "c": 8.922, "alpha": 91.56, "beta": 103.08, "gamma": 108.74}, "sites": [["Zn", "2i", 0.1005, 0.5239, 0.2282], ["V", "1a", 0, 0, 0], ["V", "1e", 0.5, 0.5, 0], ["S", "2i", 0.1544, 0.6029, 0.4878], ["F", "2i", -0.0356, 0.8126, 0.8228], ["F", "2i", 0.243, 0.5607, 0.8774], ["F", "2i", 0.1292, 0.8132, 0.1248], ["F", "2i", 0.3099, 0.182, -0.015], ["F", "2i", 0.4099, 0.5599, 0.179]], "relaxed_in": "r²SCAN", "starting_structure": "a calculated one from the Alexandria database"}, "values": {"magnetic_order": "antiferromagnetic", "kind_of_order_is_decided_in_this_method": false, "net_moment_μB_per_formula_unit": 0.0, "site_moments_μB": {"V1": [1.15, -1.15], "V2": [1.18, -1.18], "S": [0.23, -0.23]}, "list_of_orders": [{"order": "the ground state's order (spins opposed in none of the V1–V2 pairs at 3.61 Å, all at 5.04 Å and all of the V1–V1 pairs at 6.19 Å)", "energy_meV_per_magnetic_atom": -1.6}, {"order": "parallel spins", "energy_meV_per_magnetic_atom": 0}, {"order": "spins opposed in half of the V1–V2 pairs at 3.61 Å, half at 5.04 Å and all of the V1–V1 pairs at 6.19 Å", "energy_meV_per_magnetic_atom": 14.8}, {"order": "spins opposed in all of the V1–V2 pairs at 3.61 Å, none at 5.04 Å and all of the V1–V1 pairs at 6.19 Å", "energy_meV_per_magnetic_atom": 72}]}, "ground_state": {"method": "r²SCAN", "program": "dft", "energy_above_hull_meV_per_atom": 110}, "notes_on_the_results": {"notes": ["By their coarse meshes of k-points, the list's energies can be several meV off.", "The crystal's relaxation moved far from the starting structure.", "The magnetic order is undecided, since the lowest states are too close to rank with confidence. One of them has a net moment of 2.0 μB per formula unit, and the values are for another. Spins are parallel out to 3.61 Å, and opposed in all of the V1–V2 pairs at 5.04 Å and in all of the V1–V1 pairs at 6.19 Å. The spins form alternating (−1 1 1) layers, 4.6 Å apart.", "This is the lowest state found from 18 collinear starts. The list's distances and energies, per V, are from rougher runs with fewer k-points, on the structure relaxed from parallel spins. With the full k-points, and relaxed only where that promised a gain, this state lies 1.4 meV per V below parallel spins. Relaxing this order promised next to no gain, so its structure is the one to which the parallel start relaxed. The list leaves out further states, from +16.5 up."]}}